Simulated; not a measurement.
{"formula": "Cs2KCoF6", "space_group": "Immm", "property": "surface energy and band edges", "of": {"face": "(1 1 0)", "terminations": ["F, with 2 Cs at 0.33 Å beneath it as cut", "KCoF4, with F at 1.92 Å beneath it as cut"]}, "method": {"name": "r²SCAN+U (U = 2.3 eV on Co) on a slab", "program": "dft", "known_error": "Magnets with a gap are untested, and on ten faces of other crystals ionisation energies were on average 0.8 eV too low in r²SCAN and 0.4 eV off in HSE06, and up to 1.7 and 1.1 too low. No slab in those tests had a U."}, "notes": ["The slab was started in the crystal's magnetic order, and no other was tried at the face.", "The band edges are the crystal's own, and leave out the face's states in the gap, which either side may hold.", "The moments are sizes, for each element's outermost atoms, however deep those lie. Each is within a sphere whose radius is about 0.4 of its atom's shortest bond, so a change in that bond at the face changes the value by that alone.", "The cut breaks 19.7 Cs–F (3.18 to 3.21 Å), 2.5 Co–F (1.92 Å) and 2.5 K–F (2.57 Å) bonds per nm², for the two new faces together.", "The slab's two sides differ, so its energy and stress are their means, and any pair of numbers is in the order of the terminations.", "The slab is bare and stoichiometric. A learned potential (PET-OMat) chose its cut and starting positions, from which r²SCAN+U relaxed it, with its middle held. A reconstruction may have been missed.", "The remaining notes are on the crystal's structure and ground state.", "In our tests on five chlorides and bromides, the gap in r²SCAN with a U was up to 1.5 eV too narrow. We have tested no fluoride, whose gap may be several eV too narrow.", "r²SCAN+U can choose the wrong magnetic order, or give one to a crystal that really has none.", "With a U, an order of the d orbitals can distort a crystal far more than it really does."], "caution": "Some of these results are doubtful; see the notes after them.", "values": {"mean_surface_energy_J_per_m2": 0.38, "ionisation_energy_eV": [6.4, 7.13], "electron_affinity_eV": [3.86, 4.59], "filled_surface_states_above_valence_top_eV": 0.6, "mean_tensile_surface_stress_averaged_over_directions_N_per_m": 0.4, "outer_atoms_move_out_from_slab_middle_A": [{"F": -0.06}, {"F": {"least": -0.14, "greatest": 0.21}, "Co": -0.18, "K": 0.23}], "moment_within_spheres_of_topmost_atoms_μB": [{"Co": 3.14}, {"Co": 3.04}], "their_moment_within_spheres_in_the_crystal_μB": [{"Co": 3.16}, {"Co": 3.16}]}, "structure": {"cell": {"a": 6.325, "b": 6.371, "c": 9.047}, "sites": [["Cs", "4i", 0, 0, 0.2508], ["K", "2b", 0, 0.5, 0.5], ["Co", "2d", 0.5, 0, 0.5], ["F", "4j", 0.5, 0, 0.2841], ["F", "8n", 0.211, 0.2843, 0]], "relaxed_in": "r²SCAN+U (U = 2.3 eV on Co)", "starting_structure": "a calculated one from the Materials Project", "slab": {"atoms": 100, "thickness_A": 22.4, "surface_cell": {"a": 6.37, "b": 12.74, "gamma": 90.4}}}, "ground_state": {"method": "r²SCAN+U", "program": "dft", "energy_above_hull_meV_per_atom": 0, "magnetic_order": "antiferromagnetic", "kind_of_order_is_decided_in_this_method": false}, "notes_on_the_results": {"notes": ["A calculation of the band edges in HSE06 failed.", "In the slab's middle, the orbitals that have a U started from the crystal's own filling. Near its faces they went on from a thinner slab's, which had started from that too. The free atoms were slightly shaken. Some or all of the outer Co ions ended in another filling than the crystal's. The outer ions' other fillings weren't searched, and one may lie lower.", "Another cut of this face gives 0.41 J/m².", "The remaining notes are on the crystal's structure and ground state.", "The crystal's structure is within 0.1 Å of space group Fm-3m.", "The crystal's relaxation began in space group Fm-3m with 10 atoms in the primitive cell, and didn't keep that symmetry.", "The magnetic order is undecided, since the lowest states are too close to rank with confidence."]}, "run_times": {"this_property": ["The learned potential PET-OMat, first guess at the structure, which DFT may not use (20 atoms): 13 s on 4 vCPUs (AMD EPYC).", "The learned potential PET-OMat, screening and relaxations of candidate slabs, 4 runs: from 91 s (at most 96 atoms, 1 face) to 5.3 min (at most 96 atoms, 9 faces) on 16 vCPUs (AMD EPYC), summing to 12 min.", "r²SCAN+U single point, 20 runs (spin-polarised): from 23 s (60 atoms, 2 k-points, cell with vacuum) to 11 min (100 atoms, 8 k-points, cell with vacuum) on 16 vCPUs, summing to 57 min.", "r²SCAN+U relaxation in a fixed cell, 13 runs (spin-polarised): from 48 s (20 atoms, 48 k-points, 5 steps) to 11 min (60 atoms, 6 k-points, cell with vacuum, 6 steps) on 16 vCPUs, summing to 66 min.", "r²SCAN+U single point with band energies, 5 runs (8 k-points, bands at 17 k-points, spin-polarised, cell with vacuum): from 4.4 min (80 atoms) to 10 min (100 atoms) on 16 vCPUs (Intel Xeon), summing to 40 min.", "r²SCAN+U single point with band energies (20 atoms, 24 k-points, bands at 1 k-point, spin-polarised): 28 s on 4 vCPUs (Intel Xeon).", "HSE06 single point with band energies (20 atoms, 24 k-points, bands at 1 k-point, spin-polarised): 1.9 min on 16 vCPUs (Intel Xeon).", "HSE06 single point, 4 runs (spin-polarised, cell with vacuum): from 2.4 h to 4.4 h (both of those: 60 atoms, 2 k-points) on 16 vCPUs, summing to 12 h.", "HSE06 single point, with its SCF unconverged, 2 runs (60 atoms, 2 k-points, spin-polarised, cell with vacuum): 18 to 19 min each on 16 vCPUs (Intel Xeon).", "HSE06 single point, unfinished (60 atoms, 2 k-points, spin-polarised, cell with vacuum): 5.0 h on 16 vCPUs (Intel Xeon).", "Together these used 336 vCPU-hours.", "These runs were for 5 cuts of its faces together."]}}